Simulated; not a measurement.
{"formula": "Ra2PmRuO6", "space_group": "Fm-3m", "property": "band gap", "method": {"name": "HSE06, without phonons or spin–orbit coupling", "program": "our DFT code", "known_error": "In our one test on a magnet of a 4d or 5d metal HSE06's gap was about 2 eV wider than the measured one, and in 44 magnetic insulators of 3d metals it missed by 0.7 eV on average."}, "notes": ["Whether the gap is direct is judged in the zone of the magnetic cell, which is twice as large as the crystal's primitive cell and folds its bands.", "Real 4f levels can lie within the gap, and absorb light below it.", "Spin–orbit coupling, which is left out, may change this gap.", "The remaining notes are on the crystal's structure and ground state.", "Nearly all the compounds of Ra from which the hull is built are copies of like elements' compounds, so a missing competing phase is likelier than usual.", "Pm is calculated as trivalent, with its 4f electrons held in the core, so their moment and levels are left out. Its PAW file is pslibrary's, regenerated with an added f projector that was set by agreement with VASP.", "The ground state's values with spin–orbit coupling are our DFT code's without it, plus the changes that VASP finds in r²SCAN, since our DFT code can't add it with our PAW files that hold 4f electrons in the core.", "The magnetic orders were compared without spin–orbit coupling, which is strong on Ru, and can change which is lowest.", "r²SCAN can choose the wrong magnetic order, or give one to a crystal that really has none."], "structure": {"cell": {"a": 8.557}, "sites": [["Ra", "8c", 0.25, 0.25, 0.25], ["Pm", "4a", 0, 0, 0], ["Ru", "4b", 0.5, 0.5, 0.5], ["O", "24e", 0.2704, 0, 0]], "relaxed_in": "r²SCAN", "starting_structure": "a calculated one, made by putting other elements into a structure from the Materials Project or the Crystallography Open Database, with its cell estimated from like compounds, by learned potentials and a fit to DFT's volumes"}, "values": {"band_gap_eV": 2.27, "gap_type": "indirect", "least_direct_gap_eV": 2.36, "band_gap_with_spin_orbit_eV": null}, "ground_state": {"method": "r²SCAN", "program": "our DFT code", "energy_above_hull_meV_per_atom": 0, "band_gap_eV": 1.01, "band_gap_with_spin_orbit_eV": 1.01, "magnetic_order_without_4f_moments": "antiferromagnetic"}, "notes_on_the_results": {"notes": ["HSE06 with spin–orbit coupling isn't set up here for magnets. The change that the coupling makes in VASP's r²SCAN would leave a gap of 2.27 eV, but what it does to this partly filled shell there needn't hold in HSE06.", "The remaining notes are on the crystal's structure and ground state.", "The crystal's relaxation began in space group R-3 with 10 atoms in the primitive cell, and ended within 0.03 Å of the higher symmetry of space group Fm-3m."]}, "run_times": {"this_property": ["Our DFT code, HSE06 single point with band energies (20 atoms, 24 k-points, bands at 6 k-points, spin-polarised): 14 min on 32 vCPUs (Intel Xeon)."]}}